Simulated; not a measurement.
{"property": "segregation of a dopant, solute or vacancy to a planar fault", "host": "Ti", "host_structure": "hcp", "fault": "I2 stacking fault on (0 0 0 1)", "guest": "S on a site of Ti", "series": ["Guests on sites of Ti at the I2 stacking fault on (0 0 0 1) in hcp Ti"], "definition": "A segregation energy is that of the cell with the guest at a site, less that with it at the reference, 10.5 Å from the fault's middle. A negative one means that the fault binds the guest.", "method": "r²SCAN, with plane waves and PAW, in a fixed periodic cell of 120 sites, in which the faults lie 23 Å apart and the guest 10.2 Å from its images. The learned potential PET-MAD, which knows no charge, relaxed 15 starts, with the guest or its neighbours pushed off each site. r²SCAN relaxed every atom, from each ideal site and from a form off it, keeping each start's symmetry. The plane waves faded out smoothly about a cutoff of 360 eV, with Gaussian smearing of 0.2 eV, and energies are taken to zero width. It was relaxed on 3×3×1 k-points, and its energy is on 6×6×2. The DFT code's search for lower electronic states ran on each final structure, on the coarser mesh, and included magnetic ones. PBEsol and RPBE repeated the main sites as single points on r²SCAN's structures, at 330 and 330 eV. The structures were scaled by 0.989 for PBEsol and 1.011 for RPBE, which brings the pure host to that functional's own volume. There is no spin–orbit coupling, and no vibration or temperature. Neighbours are listed out to 3.51 Å, or to 1.22 times the nearest one's distance if that is more. As the guest left the centre of a far site, it was also pushed that way at each site where it had stayed at the centre, and the opposite way to its move at every site, and relaxed again.", "known_errors": "No segregation energy has been checked directly. The changes that they imply in an intrinsic fault's energy missed their check against four measured alloys of Cu and Ag, with 5 to 10% of solute: all fell, as measured, but the median error was 75% (8 mJ/m²), and the three of Cu fell too far. Wider or longer cells, or denser k-meshes, moved the energies of ten substitutional solutes in nonmagnetic elemental metals by 0.005 eV (5%) on average, and at most by 0.02. Larger cells weren't tried in compounds. A search with three times the starts and no symmetry changed one of 13 cases drawn at random, none of them an interstitial, by over 0.01 eV. That was Ni in TiN, by 0.06, which can leave its site in several directions. A metal's expansion is an estimate, corrected by the finer mesh's stress and a guessed stiffness, and can differ by 0.05 Å from its relaxed structure's.", "doubts": ["Some of these results are doubtful; see the notes after them."], "segregation_energy_on_the_site_nearest_the_fault's_middle_eV": {"r2SCAN": -0.298, "PBEsol": -0.306, "RPBE": -0.317}, "agreement": "The methods agree on the sign. They span 0.019, or 6% of their mean size.", "sites": [{"height_ang": -1.17, "segregation_energy_eV": {"r2SCAN": -0.298, "PBEsol": -0.306, "RPBE": -0.317}, "r2SCAN": {"without_the_guest": {"stacking": "cubic", "neighbours_ang": "3 Ti at 2.888, 3 Ti at 2.895, 6 Ti at 2.936"}, "neighbours_ang": "2 Ti at 2.781, 1 Ti at 2.786, 2 Ti at 2.860, 3 Ti at 2.867, 2 Ti at 2.871, 2 Ti at 2.876", "move_off_the_site_ang": 0.06, "moment_muB": 0.0, "segregation_on_the_coarser_mesh_eV": -0.268}}, {"height_ang": -3.51, "segregation_energy_eV": {"r2SCAN": -0.29, "PBEsol": -0.293, "RPBE": -0.242}, "r2SCAN": {"without_the_guest": {"stacking": "hexagonal", "neighbours_ang": "3 Ti at 2.883, 3 Ti at 2.888, 6 Ti at 2.936"}, "neighbours_ang": "2 Ti at 2.598, 2 Ti at 2.615, 2 Ti at 2.693, 2 Ti at 2.764, 2 Ti at 2.862", "move_off_the_site_ang": 0.36, "moment_muB": -0.0, "segregation_on_the_coarser_mesh_eV": -0.28}}, {"height_ang": -5.84, "segregation_energy_eV": {"r2SCAN": -0.043}, "r2SCAN": {"without_the_guest": {"stacking": "hexagonal", "neighbours_ang": "3 Ti at 2.868, 3 Ti at 2.883, 6 Ti at 2.936"}, "neighbours_ang": "3 Ti at 2.778, 3 Ti at 2.811, 2 Ti at 2.874, 2 Ti at 2.881, 1 Ti at 2.887, 1 Ti at 2.892", "move_off_the_site_ang": 0.03, "segregation_on_the_coarser_mesh_eV": -0.038}}, {"height_ang": -8.16, "segregation_energy_eV": {"r2SCAN": 0.14}, "r2SCAN": {"without_the_guest": {"stacking": "hexagonal", "neighbours_ang": "3 Ti at 2.868, 3 Ti at 2.876, 6 Ti at 2.936"}, "neighbours_ang": "2 Ti at 2.799, 1 Ti at 2.803, 3 Ti at 2.810, 2 Ti at 2.856, 1 Ti at 2.859, 1 Ti at 2.871, 1 Ti at 2.891, 1 Ti at 2.898", "move_off_the_site_ang": 0.02, "segregation_on_the_coarser_mesh_eV": 0.143}}, {"height_ang": -10.48, "role": "the reference", "stands_at_eV": 0.0, "r2SCAN": {"without_the_guest": {"stacking": "hexagonal", "neighbours_ang": "3 Ti at 2.871, 3 Ti at 2.876, 6 Ti at 2.936"}, "neighbours_ang": "2 Ti at 2.583, 2 Ti at 2.616, 2 Ti at 2.707, 3 Ti at 2.810, 1 Ti at 2.814", "move_off_the_site_ang": 0.36}}], "change_in_the_fault's_energy_for_each_percent_of_those_sites_mJ_per_m2": {"about": "It's an estimate for dilute guests spread at random, with no segregation. One part sums the energies on the 6 atomic planes of Ti nearest the fault, and is uncertain by about 18.0, from the reference alone. The other is from the fault's own stress, as each per cent changes the lattice by −0.148%, taken as alike along all axes.", "r2SCAN": -28.3, "its_parts": {"from_the_sites": -27.1, "from_the_lattice": -1.2}}, "relaxation_volume_at_the_reference_from_the_cell's_pressure_r2SCAN_ang3": -7.7, "clean_fault_r2SCAN": {"energy_mJ_per_m2": 343, "expansion_along_the_normal_ang": 0.08, "volume_for_each_site_ang3": 17.38}, "perfect_crystal_r2SCAN": {"space_group": "P6_3/mmc (194)", "unstrained_cell_to_which_the_indices_refer": {"a_ang": 2.936, "b_ang": 2.936, "c_ang": 4.639, "alpha": 90.0, "beta": 90.0, "gamma": 120.0}, "bulk_modulus_at_fixed_shape_and_sites_GPa": 117}, "structures_r2SCAN": {"about": "The atoms are those nearest the guest, in Å from it, with z along the fault's normal.", "cell_ang": [[8.808, -5.085, 0.0], [0.0, 10.17, 0.0], [-1.468, -0.848, 23.278]], "at_a_height_of_-1.17_ang": ["S 0.000 0.000 0.000", "Ti 0.001 -1.659 2.232", "Ti -1.436 0.830 2.232", "Ti 1.440 0.831 2.236", "Ti 1.411 -0.818 -2.350", "Ti -0.003 1.631 -2.350", "Ti -1.417 -0.818 -2.352", "Ti 1.434 2.483 -0.069", "Ti 2.867 0.000 -0.069", "Ti -1.434 -2.486 -0.070", "Ti -2.870 0.002 -0.070", "Ti 1.433 -2.492 -0.070", "Ti -1.441 2.487 -0.070", "Ti -3.003 -1.734 2.328", "Ti 3.006 -1.734 2.329", "Ti 0.001 3.470 2.329", "Ti 2.989 1.726 -2.415", "Ti -0.002 -3.454 -2.416", "Ti -2.992 1.725 -2.416", "Ti -0.001 0.000 -4.704", "Ti 1.463 -0.845 4.585", "Ti 0.000 1.689 4.585", "Ti -1.461 -0.843 4.587", "Ti -1.481 -4.193 2.277", "Ti -4.372 0.814 2.277", "Ti 1.485 -4.192 2.278", "Ti -2.888 3.382 2.278", "Ti 4.373 -0.851 -2.382", "Ti 1.449 4.212 -2.382", "Ti 2.921 -3.365 -2.384"], "at_the_reference": ["S 0.000 0.000 0.000", "Ti -2.576 -0.167 0.000", "Ti -1.145 2.316 -0.003", "Ti 1.611 -0.932 -1.837", "Ti 1.615 -0.934 1.835", "Ti -0.890 -2.556 -0.003", "Ti 1.769 2.049 -0.003", "Ti 0.252 1.525 2.346", "Ti -1.198 -0.979 -2.347", "Ti 0.252 1.527 -2.347", "Ti -1.196 -0.986 2.349", "Ti 3.533 -0.168 -0.003", "Ti 1.912 -2.977 -0.003", "Ti -2.697 1.556 -2.334", "Ti -2.698 1.558 2.337", "Ti 3.230 1.511 -2.324", "Ti 3.230 1.510 2.326", "Ti 0.308 -3.554 -2.324", "Ti 0.306 -3.555 2.326", "Ti 0.371 -0.215 4.512", "Ti 0.372 -0.215 -4.520", "Ti -4.089 2.360 -0.001", "Ti -4.064 -0.997 -2.354", "Ti -1.168 4.018 2.356", "Ti -1.169 4.019 -2.356", "Ti -4.067 -0.998 2.355", "Ti -4.110 -2.650 -0.003", "Ti 0.239 4.884 -0.004", "Ti 1.798 4.017 -2.204", "Ti -2.581 -3.566 2.205"]}, "notes_on_the_results": {"doubts": ["The two farthest sites differ by 0.140 eV, or 47% of the largest energy near the fault, so the reference is that uncertain.", "The lowest form found isn't the same at every site, so a lower one may have been missed at some.", "The guest lies 0.36 Å off its site at the reference, and not every direction was tried at each site. ", "r²SCAN gave the host's atoms moments of up to 0.33 μB, though it isn't a magnet. It tends to overstate metals' magnetism."]}, "run_times": ["r²SCAN relaxation of the perfect crystal, in the DFT code (2 atoms): 17 s on 8 vCPUs (AMD EPYC).", "r²SCAN relaxation of a fault, with single points of it and of the perfect crystal, in the DFT code (10 atoms): 127 s on 16 vCPUs (AMD EPYC).", "a search of a guest's sites and forms on the learned potential PET-MAD (120 atoms): 56 s on 16 vCPUs (Intel Xeon).", "r²SCAN runs of the wide cell without a guest, in the DFT code, 2 runs (120 atoms): 117 to 194 s each on 16 vCPUs (AMD EPYC, AMD EPYC 9755).", "r²SCAN relaxation and single point of a guest at one site, in the DFT code, 16 runs (120 atoms): 40 to 404 s each on one H100.", "PBEsol search for the perfect crystal's volume, in the DFT code (2 atoms): 5 s on 8 vCPUs (AMD EPYC).", "PBEsol single points on r²SCAN's structures, in the DFT code (120 atoms): 831 s on 16 vCPUs (Intel Xeon 6975P-C).", "PBEsol single points on r²SCAN's structures, in the DFT code, 2 runs (120 atoms): 31 to 32 s each on one H100.", "RPBE search for the perfect crystal's volume, in the DFT code (2 atoms): 7 s on 8 vCPUs (AMD EPYC).", "RPBE single points on r²SCAN's structures, in the DFT code (120 atoms): 858 s on 16 vCPUs (Intel Xeon 6975P-C).", "RPBE single points on r²SCAN's structures, in the DFT code, 2 runs (120 atoms): 34 to 35 s each on one H100."]}